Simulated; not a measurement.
{"formula": "Pb4FeSb6S14", "space_group": "P2_1/c", "property": "the electronic and static permittivities, Born charges and optical vibrations at Γ", "method": {"name": "the dielectric response, starting from the crystal as relaxed in BLYP", "program": "our DFT code", "run_in": "BLYP", "as_run": ["Our DFT code calculated the response to a field and the vibrations at Γ by perturbation theory in BLYP, for the relaxed crystal, in its magnetic order."], "by_quantity": ["birefringence: BLYP, of the electrons alone, at long wavelengths; in size", "refractive index: BLYP, of the electrons alone, at long wavelengths"], "in_general": "Perturbation theory gives the electronic permittivity and, except in most magnets, the Born charges. Where it can't take the ground state's functional, another stands in. Harmonic vibrations give the ions' part. Against measurements, r²SCAN's electronic permittivity was typically 5% off (HSE06's 2%), at worst 31% high or 66% low, and the top frequency 3%. Across 120 crystals, r²SCAN's static permittivity was typically 4% off below 20, and 21% above. Our DFT code gives the electrons' response and force constants. A repeat uses VASP. Our own scripts take slopes where runs give only forces or Berry phases, impose symmetry and sum rules, find the modes, and apply Gonze and Lee's formulas."}, "notes": ["Our DFT code calculated the response to a field and the vibrations at Γ by perturbation theory in BLYP, for the relaxed crystal, in its magnetic order."], "caution": "Some of these results are doubtful; see the notes after them.", "values": {"electronic_permittivity": 9.69, "static_permittivity": null, "refractive_index": 3.113, "birefringence": 0.519, "lowest_optical_vibration_at_Γ_in_cm⁻¹": -74, "highest_vibration_at_Γ_without_the_longitudinal_shift_in_cm⁻¹": 318, "highest_vibration_at_Γ_with_the_longitudinal_shift_in_cm⁻¹": 320}, "structure": {"cell": {"a": 4.311, "b": 20.226, "c": 16.594, "beta": 94.06}, "sites": [["Pb", "4e", 0.0796, 0.1423, 0.1822], ["Pb", "4e", 0.1281, 0.2522, 0.4197], ["Fe", "2a", 0, 0, 0], ["Sb", "4e", 0.2555, 0.6645, 0.8882], ["Sb", "4e", 0.2994, 0.5654, 0.113], ["Sb", "4e", 0.3587, 0.0475, 0.8183], ["S", "4e", 0.0205, 0.5942, 0.5884], ["S", "4e", 0.063, 0.0127, 0.2858], ["S", "4e", 0.1126, 0.114, 0.489], ["S", "4e", 0.186, 0.2032, 0.7026], ["S", "4e", 0.3298, 0.7286, 0.4642], ["S", "4e", 0.3801, 0.6689, 0.1931], ["S", "4e", 0.4387, 0.5504, 0.4077]], "relaxed_in": "BLYP", "starting_structure": "a measured one from the Crystallography Open Database"}, "notes_on_the_results": {"notes": ["Electronic permittivity ε∞, with the ions held: 8.16 along b, and from 9.52 to 11.39 in the plane of a and c, with a mean of 9.69. Well below the gap and above the vibrations, the mean gives a refractive index of 3.113, and the birefringence is 0.519. In BLYP, whose gaps are usually too narrow, the least direct gap is only 0.39 eV, and spin–orbit coupling is left out, so the index and the figures that follow from it may be far off.", "Born charges in e, as means over directions, with their range over an element's sites: Pb +3.57 to +3.74, Fe +2.59, Sb +3.07 to +3.30, S −2.95 to −2.26.", "The static permittivity is too unsure to count as a result. A vibration at Γ is imaginary, at 74i cm⁻¹, so in BLYP the crystal would distort, unless zero-point motion or heat holds it. The ions' response holds only at a minimum. Moving the atoms along the vibration at 74i cm⁻¹ would lower the space group to P2_1. From the electrons and the real vibrations alone, the static permittivity would be 99.5 along b, and from 33.2 to 43.7 in the plane of a and c, with a mean of 58.8.", "Optical vibrations at Γ, without the longitudinal shift, run from 74i to 318 cm⁻¹, and number 147. Other imaginary ones lie at 72i cm⁻¹. The lowest one's kinetic energy is 73% Fe and 20% S, and the highest one's 81% S and 16% Sb. With the field that a long polar wave brings, the highest frequency in any direction is 320 cm⁻¹.", "By site, the lowest vibration's kinetic energy is 73% Fe and 16% S7."], "on_the_method": {"caveats": ["In BLYP, whose gaps are usually too narrow, the least direct gap is only 0.39 eV, and spin–orbit coupling is left out, so the index and the figures that follow from it may be far off.", "The static permittivity is too unsure to count as a result. A vibration at Γ is imaginary, at 74i cm⁻¹, so in BLYP the crystal would distort, unless zero-point motion or heat holds it.", "Other imaginary ones lie at 72i cm⁻¹."]}}, "run_times": {"this_calculation": ["Our DFT code, BLYP DFPT Γ-point phonons, permittivity and Born charges with their ground state (50 atoms, 28 k-points, spin-polarised): 8.3 h on 32 vCPUs (AMD EPYC)."]}}